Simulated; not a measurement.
{"formula": "SnO2", "space_group": "P4_2/mnm", "property": "surface energy and band edges", "of": {"face": "(1 1 0)", "termination": "O, with Sn2O2 at 1.31 Å beneath it as cut"}, "method": {"name": "r²SCAN on a slab, with HSE06 for the band edges that are marked so", "program": "dft", "known_error": "In our tests on ten faces, ionisation energies were on average 0.4 eV off in HSE06 and 0.8 in r²SCAN, and up to 1.1 and 1.7 too low (MgO), and seven faces' affinities 0.3 and 0.4 eV off on average, and up to 0.9 and 1.2; the surface energy is untested."}, "notes": ["The band edges are the crystal's own, and leave out the face's states in the gap.", "The cut breaks 9.3 Sn–O (2.06 Å) bonds per nm², for the two new faces together.", "The slab is bare and stoichiometric. A learned potential (PET-OMat) chose its cut and starting positions, from which r²SCAN relaxed it, with its middle held. A reconstruction may have been missed.", "The values leave out spin–orbit coupling.", "The remaining notes are on the crystal's structure and ground state.", "The gap of an oxide of Zn, Cd, In or tetravalent Sn in r²SCAN is often half the real one."], "values": {"surface_energy_J_per_m2": 1.35, "ionisation_energy_eV": 8.26, "electron_affinity_eV": 6.49, "ionisation_energy_hse06_eV": 9.2, "electron_affinity_hse06_eV": 6.36, "gap_at_face_eV": 1.21, "filled_surface_states_above_valence_top_eV": 0.56, "tensile_surface_stress_averaged_over_directions_N_per_m": 1.0, "outer_atoms_move_out_from_slab_middle_A": {"O": 0.06}}, "measured": ["Measured on SnO2 (P42/mnm): electron affinity 5 eV.", "Measured on SnO2 (P42/mnm): electron affinity 4.8 eV.", "Measured on SnO2 (P42/mnm): ionisation energy 8.6 eV.", "Measured on SnO2 (P42/mnm): ionisation energy 7.9 eV.", "Measured on SnO2 (P42/mnm): ionisation energy 7.9 eV (valence band maximum relative to vacuum)."], "structure": {"cell": {"a": 4.76, "c": 3.201}, "sites": [["Sn", "2a", 0, 0, 0], ["O", "4f", 0.3059, 0.3059, 0]], "relaxed_in": "r²SCAN", "starting_structure": "a calculated one from the Materials Project", "slab": {"atoms": 42, "thickness_A": 23.6, "surface_cell": {"a": 3.2, "b": 6.73, "gamma": 90.0}}}, "ground_state": {"method": "r²SCAN", "program": "dft", "energy_above_hull_meV_per_atom": 0, "magnetic_order": "none"}, "notes_on_the_results": {"notes": ["The remaining notes are on the crystal's structure and ground state.", "The crystal's relaxation began in space group Pnnm with 6 atoms in the primitive cell, and ended within 0.03 Å of the higher symmetry of space group P4_2/mnm."]}, "run_times": {"this_property": ["The learned potential PET-OMat, first guess at the structure, which DFT may not use (6 atoms): 9 s on 4 vCPUs (AMD EPYC).", "The learned potential PET-OMat, screening and relaxations of candidate slabs, 3 runs (at most 128 atoms): from 35 s (1 face) to 4.3 min (13 faces) on 16 vCPUs (AMD EPYC), summing to 5.7 min.", "r²SCAN relaxation in a fixed cell, 5 runs (cell with vacuum): from 9 s (30 atoms, 15 k-points, 5 steps) to 17 s (30 atoms, 20 k-points, 5 steps) on 16 vCPUs, summing to 59 s.", "r²SCAN relaxation in a fixed cell (18 atoms, 20 k-points, cell with vacuum, 5 steps): 23 s on 4 vCPUs (AMD EPYC).", "r²SCAN single point, 11 runs: from 5 s (6 atoms, 168 k-points) to 32 s (30 atoms, 35 k-points, cell with vacuum) on 4 vCPUs (AMD EPYC), summing to 3.2 min.", "r²SCAN single point (42 atoms, 20 k-points, cell with vacuum): 13 s on 16 vCPUs (AMD EPYC).", "r²SCAN single point with band energies, 3 runs (cell with vacuum): from 32 s (42 atoms, 21 k-points, bands at 28 k-points) to 34 s (30 atoms, 35 k-points, bands at 37 k-points) on 16 vCPUs, summing to 99 s.", "r²SCAN single point with band energies, 2 runs (6 atoms, bands at 1 k-point): 5 s (175 k-points) and 5 s (108 k-points) on 4 vCPUs (AMD EPYC).", "HSE06 single point (6 atoms, 175 k-points): 7 s on 16 vCPUs (Intel Xeon).", "HSE06 single point, 3 runs (cell with vacuum): from 34 s (18 atoms, 12 k-points) to 1.7 min (30 atoms, 8 k-points) on 16 vCPUs, summing to 3.8 min.", "Together these used 3.6 vCPU-hours.", "These runs were for 3 cuts of its faces together."]}}